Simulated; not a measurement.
{"formula": "C10H10CoN4O4", "space_group": "P2_1/c", "property": "one free layer's structure and bands, and the energy to peel it off the crystal", "method": {"name": "r²SCAN+rVV10, with HSE06 for the gap that is marked so", "program": "dft", "known_error": "Layers with moments or a Hubbard U are all but untested against measurement, and in our tests of r²SCAN+rVV10 on others its exfoliation energies lay within the wide scatter of measurements for three crystals and 35% under the one measurement for a fourth, the gaps of 11 monolayers were on average a fifth narrower than tunnelling spectra give on a substrate (which itself narrows them), and the ionisation energies of three dichalcogenides were within 0.15 eV of the usual values on a substrate, so that with the narrow gaps their affinities came out 0.4 to 0.6 eV too large, while wide-gap BN's ionisation energy was 1.5 eV too small. Those tests were all without HSE06."}, "notes": ["Energies are for each Å² that the layer has in the crystal.", "The layer's values leave out spin–orbit coupling.", "The free layer keeps the order of spins that it has within the crystal, and no other was tried.", "The shortest contact between the crystal's layers is H–H.", "The layer was relaxed with about 14 Å of vacuum between its images, keeping its symmetry, and wasn't tested for distortions or unstable vibrations. Its cell is converged to about 0.3% by its stress, with any steps made between relaxations in fixed cells.", "The space group and the ground state are the bulk crystal's, as are the sizes of the errors in the later notes, though their warnings about the method hold for the layer too.", "The remaining notes are on the crystal's structure and ground state.", "Without a U, the gap in r²SCAN+rVV10 of a compound with moments on an open d shell can be several times too narrow.", "r²SCAN+rVV10 can choose the wrong magnetic order, or give one to a crystal that really has none."], "caution": "Some of these results are doubtful; see the notes after them.", "values": {"exfoliation_energy_meV_per_Å2": 20.0, "exfoliation_energy_meV_per_atom": 26, "layer_band_gap_eV": 1.69, "layer_gap_is_direct": null, "layer_least_direct_gap_within_one_spin_eV": 1.72, "layer_least_direct_gap_at": "Γ", "layer_band_gap_hse06_eV": 4.55, "layer_ionisation_energy_eV": 3.9, "layer_electron_affinity_eV": 2.21, "layer_magnetic_order": "ferromagnetic", "layer_net_moment_μB_per_formula_unit": 3.0, "layer_thickness_between_outermost_nuclei_Å": 6.72, "layer_strain_when_freed_percent": {"least": -2.7, "greatest": -0.4}, "layer_spacing_in_the_crystal_Å": 6.58, "shortest_contact_between_layers_Å": 2.06}, "structure": {"free_layer": {"layer_group_in_its_standard_setting": "p2_1/b11", "cell": {"a": 4.862, "b": 14.813, "gamma": 90.0}, "columns": ["element", "x", "y", "height_Å", "moment_within_its_sphere_μB"], "atoms": [["Co", 0.0, 0.0, 0.0, 2.58], ["Co", 0.5, 0.5, 0.0, 2.58], ["C", 0.2067, 0.2237, -2.572, 0.0], ["C", 0.2933, 0.7237, -2.572, 0.0], ["C", 0.6553, 0.842, -2.1, 0.0], ["C", 0.8447, 0.342, -2.1, 0.0], ["C", 0.2345, 0.6418, -2.01, 0.0], ["C", 0.2655, 0.1418, -2.01, 0.0], ["C", 0.5082, 0.9227, -1.457, 0.0], ["C", 0.9918, 0.4227, -1.457, 0.0], ["C", 0.59, 0.6939, -0.98, 0.0], ["C", 0.91, 0.1939, -0.98, 0.0], ["C", 0.09, 0.8061, 0.98, 0.0], ["C", 0.41, 0.3061, 0.98, 0.0], ["C", 0.0082, 0.5773, 1.457, 0.0], ["C", 0.4918, 0.0773, 1.457, 0.0], ["C", 0.7345, 0.8582, 2.01, 0.0], ["C", 0.7655, 0.3582, 2.01, 0.0], ["C", 0.1553, 0.658, 2.1, 0.0], ["C", 0.3447, 0.158, 2.1, 0.0], ["C", 0.7067, 0.2763, 2.572, 0.0], ["C", 0.7933, 0.7763, 2.572, 0.0], ["O", 0.2465, 0.4178, -1.279, 0.03], ["O", 0.2535, 0.9178, -1.279, 0.03], ["O", 0.6584, 0.9897, -1.22, 0.03], ["O", 0.8416, 0.4897, -1.22, 0.03], ["O", 0.1584, 0.5103, 1.22, 0.03], ["O", 0.3416, 0.0103, 1.22, 0.03], ["O", 0.7465, 0.0822, 1.279, 0.03], ["O", 0.7535, 0.5822, 1.279, 0.03], ["N", 0.5205, 0.7559, -1.911, 0.0], ["N", 0.9795, 0.2559, -1.911, 0.0], ["N", 0.0787, 0.1239, -1.01, 0.02], ["N", 0.4213, 0.6239, -1.01, 0.02], ["N", 0.5787, 0.3761, 1.01, 0.02], ["N", 0.9213, 0.8761, 1.01, 0.02], ["N", 0.0205, 0.7441, 1.911, 0.0], ["N", 0.4795, 0.2441, 1.911, 0.0], ["H", 0.1966, 0.7617, -3.359, 0.0], ["H", 0.3034, 0.2617, -3.359, 0.0], ["H", 0.671, 0.8559, -3.171, 0.0], ["H", 0.829, 0.3559, -3.171, 0.0], ["H", 0.07, 0.5953, -2.225, 0.0], ["H", 0.43, 0.0953, -2.225, 0.0], ["H", 0.6363, 0.3382, -1.706, 0.0], ["H", 0.8637, 0.8382, -1.706, 0.0], ["H", 0.7363, 0.2018, -0.324, 0.0], ["H", 0.7637, 0.7018, -0.324, 0.0], ["H", 0.2363, 0.2982, 0.324, 0.0], ["H", 0.2637, 0.7982, 0.324, 0.0], ["H", 0.1363, 0.1618, 1.706, 0.0], ["H", 0.3637, 0.6618, 1.706, 0.0], ["H", 0.57, 0.9047, 2.225, 0.0], ["H", 0.93, 0.4047, 2.225, 0.0], ["H", 0.171, 0.6441, 3.171, 0.0], ["H", 0.329, 0.1441, 3.171, 0.0], ["H", 0.6966, 0.7383, 3.359, 0.0], ["H", 0.8034, 0.2383, 3.359, 0.0]], "relaxed_in": "r²SCAN+rVV10"}, "bulk_crystal": {"cell": {"a": 8.166, "b": 4.998, "c": 14.157, "beta": 122.14}, "sites": [["Co", "2a", 0, 0, 0], ["C", "4e", 0.0749, 0.0131, 0.6481], ["C", "4e", 0.2067, 0.1508, 0.7606], ["C", "4e", 0.388, 0.2331, 0.556], ["C", "4e", 0.4183, 0.7144, 0.3901], ["C", "4e", 0.4369, 0.6, 0.6476], ["O", "4e", 0.046, 0.6641, 0.9289], ["O", "4e", 0.0868, 0.7359, 0.1421], ["N", "4e", 0.2984, 0.0687, 0.0799], ["N", "4e", 0.3899, 0.0188, 0.8324], ["H", "4e", 0.1269, 0.1562, 0.803], ["H", "4e", 0.2328, 0.1442, 0.246], ["H", "4e", 0.2995, 0.688, 0.8885], ["H", "4e", 0.3051, 0.0672, 0.504], ["H", "4e", 0.4179, 0.7801, 0.6824]], "relaxed_in": "r²SCAN+rVV10", "starting_structure": "a measured one from the Crystallography Open Database"}}, "ground_state": {"method": "r²SCAN+rVV10", "program": "dft", "energy_above_hull_meV_per_atom": 186, "magnetic_order": "ferromagnetic", "kind_of_order_is_decided_in_this_method": false}, "notes_on_the_results": {"notes": ["The layer's gap comes out indirect, with its valence top at S and its conduction bottom at Γ, but by under 0.1 eV, too little for the method to settle.", "In HSE06, by the DFT code, at the same positions and without spin–orbit coupling, the layer's gap is 4.55 eV. The crystal's gap in HSE06 is 4.47 eV.", "The remaining notes are on the crystal's structure and ground state.", "The magnetic order is undecided, since the lowest states are too close to rank with confidence."]}, "run_times": {"this_property": ["r²SCAN+rVV10 single point, 10 runs (58 atoms, spin-polarised): from 27 s (50 k-points) to 47 s (10 k-points, cell with vacuum) on 16 vCPUs (AMD EPYC), summing to 6.0 min.", "r²SCAN+rVV10 relaxation in a fixed cell, 7 runs (58 atoms, spin-polarised): from 50 s (10 k-points, cell with vacuum, 9 steps) to 88 s (10 k-points, cell with vacuum, 7 steps) on 16 vCPUs (AMD EPYC), summing to 7.8 min.", "r²SCAN+rVV10 single point with band energies, 2 runs (58 atoms, 10 k-points, spin-polarised, cell with vacuum): 92 s (bands at 32 k-points) and 2.5 min (bands at 47 k-points) on 16 vCPUs (AMD EPYC).", "HSE06 single point with band energies (58 atoms, 4 k-points, bands at 2 k-points, spin-polarised, cell with vacuum): 1.7 min on 32 vCPUs (AMD EPYC).", "HSE06 single point with band energies (58 atoms, 18 k-points, bands at 2 k-points, spin-polarised): 1.8 min on 16 vCPUs (AMD EPYC).", "Together these used 6.2 vCPU-hours."]}}